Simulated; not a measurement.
{"formula": "BaSrMgTe3", "space_group": "Pnma", "property": "electric field gradients and quadrupole couplings", "method": {"name": "r²SCAN+rVV10", "program": "dft", "known_error": "In our tests on 74 crystals, 83 quadrupole couplings of various elements lay typically 10% from the measured ones, and within 25% four times in five, though small ones can be far off."}, "notes": ["The gradients are for atoms at rest. Vzz is the tensor's principal value of largest size. A coupling is the size of eQVzz/h, for the isotope's tabulated quadrupole moment Q (Stone, IAEA, INDC(NDS)-0833, 2021). A site's number counts its element's sites in the structure's order.", "Spin–orbit coupling is left out, which can move the gradients at and beside Te. In our tests it moved some heavy elements' by next to nothing, and Bi's in Bi₂Se₃ by over half.", "The remaining notes are on the crystal's structure and ground state.", "The gap in r²SCAN+rVV10 is typically 20 to 30% too narrow, by our tests.", "With spin–orbit coupling a gap in r²SCAN+rVV10 is usually too narrow, so it needn't be nearer the real one than the gap without."], "caution": "Some of these results are doubtful; see the notes after them.", "values": {"sites": {"Ba": {"Vzz_1e21_V_per_m2": -3.88, "asymmetry": 0.2, "isotope": "137Ba", "quadrupole_coupling_size_MHz": 22.2, "highest_NQR_line_MHz": 11.2}, "Sr": {"Vzz_1e21_V_per_m2": 2.3, "asymmetry": 0.75, "isotope": "87Sr", "quadrupole_coupling_size_MHz": 16.9, "highest_NQR_line_MHz": 2.69}, "Mg": {"Vzz_1e21_V_per_m2": -0.22, "asymmetry": 0.64, "Vzz_axis": "towards a neighbouring Te", "isotope": "25Mg", "quadrupole_coupling_size_MHz": 1.05, "highest_NQR_line_MHz": 0.296}, "Te1": {"Vzz_1e21_V_per_m2": -12.8, "asymmetry": 0.97}, "Te2": {"Vzz_1e21_V_per_m2": 9.78, "asymmetry": 0.12}, "Te3": {"Vzz_1e21_V_per_m2": 7.52, "asymmetry": 0.25}}}, "structure": {"cell": {"a": 9.724, "b": 4.729, "c": 18.441}, "sites": [["Ba", "4c", 0.0744, 0.25, 0.2089], ["Sr", "4c", 0.2477, 0.25, 0.9597], ["Mg", "4c", 0.1257, 0.25, 0.6328], ["Te", "4c", 0.0128, 0.25, 0.4044], ["Te", "4c", 0.192, 0.25, 0.7793], ["Te", "4c", 0.3783, 0.25, 0.5646]], "relaxed_in": "r²SCAN+rVV10", "starting_structure": "a calculated one from the Open Quantum Materials Database"}, "ground_state": {"method": "r²SCAN+rVV10", "program": "dft", "energy_above_hull_meV_per_atom": 31, "magnetic_order": "none"}, "notes_on_the_results": {"notes": ["Where the asymmetry is near 1, Vzz's sign and axis say little.", "The remaining notes are on the crystal's structure and ground state.", "The ground state's band edges weren't searched for again with spin–orbit coupling, so its gap with that may be too wide."]}, "run_times": {"this_property": ["r²SCAN+rVV10 single point with electric field gradients (24 atoms, 60 k-points): 21 s on 16 vCPUs (AMD EPYC)."]}}